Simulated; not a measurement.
{"formula": "Ba2Pt3Sn4Ge", "space_group": "P-4m2", "property": "orbital make-up of the electronic states", "method": {"name": "r²SCAN, with Löwdin's projections of the states", "program": "our DFT code", "known_error": "In our tests on 61 crystals, our DFT code and VASP agreed within 0.05 eV on a centre and 1 point on a share nine times in ten, but another choice of orbitals often changes a share by 10 to 60% of itself, and typically moves a centre by 0.1 eV, or by 0.3 for an early metal's d and 0.7 for a metal's p."}, "notes": ["Our DFT code projects the states on free atoms' orbitals, made orthogonal by Löwdin's method, and our own script averages over energy, so counts and shares are approximate.", "A shell's centre is the mean energy of the middle 80% of its filled states, over all its element's atoms, and its marks are the means around their 10% and 90% points. Its count includes its share of the bonds, so a formally empty shell has one too.", "Energies are from the Fermi level, and states are counted down to −12 eV, or −17 for Ba 5p, Sn 5s, Sn 5p, Ge 4s and Ge 4p. A shell may have gaps between its marks, so its centre is a mean and needn't be a level. Weight in a distant band can pull a mark far out, and the centre too.", "Densities of states are of both spins, and are converged to about 5%, except beside narrow peaks and in dips. Those at the Fermi level are averaged over about 0.1 eV, so beside a steep edge they take in its tail.", "The rest of the states lies in shells that aren't named, such as most elements' outer s, or in no orbital, as between the atoms. Most metals' empty p shells aren't projected on, so their neighbours' counts and shares take in part of that weight.", "The empty d shell of Ba is projected on for the shares, and not for the counts.", "The d shell of Ba is wide enough to take in part of the neighbours' states, so its weight at the Fermi level can be too high.", "These states are calculated without spin–orbit coupling, which would split Ba 5p, Pt 5d and Sn 5p."], "values": {"filled_shells": {"Ba 5p": {"electrons_per_atom": 6.0, "centre_eV": -13.51, "lower_mark_eV": -13.7, "upper_mark_eV": -12.6}, "Pt 5d": {"electrons_per_atom": 9.1, "centre_eV": -3.23, "lower_mark_eV": -4.6, "upper_mark_eV": -1.8}, "Sn 5s": {"electrons_per_atom": 1.5, "centre_eV": -7.48, "lower_mark_eV": -9.9, "upper_mark_eV": -2.1}, "Sn 5p": {"electrons_per_atom": 2.8, "centre_eV": -3.13, "lower_mark_eV": -7.3, "upper_mark_eV": -0.5}, "Ge 4s": {"electrons_per_atom": 1.6, "centre_eV": -8.19, "lower_mark_eV": -10.6, "upper_mark_eV": -2.1}, "Ge 4p": {"electrons_per_atom": 2.9, "centre_eV": -3.46, "lower_mark_eV": -8.3, "upper_mark_eV": -0.8}}, "states_at_the_fermi_level_per_eV_per_atom": 0.43, "mean_states_per_eV_per_atom_in_ranges_from_the_fermi_level": {"−1.5 to 0 eV": 0.49, "−0.3 to 0 eV": 0.44, "0 to 0.3 eV": 0.42, "0 to 1.5 eV": 0.35}, "shares_at_the_fermi_level_percent": {"Sn 5p": 40, "Ba 5d": 22, "Pt 5d": 16, "Ge 4p": 6, "Sn 5s": 5, "Ge 4s": 1, "the rest": 10}, "states_at_the_fermi_level_per_eV_per_atom_of_its_element": {"Ba 5d": 0.47, "Pt 5d": 0.23, "Sn 5s": 0.055, "Sn 5p": 0.43, "Ge 4s": 0.047, "Ge 4p": 0.28}}, "structure": {"cell": {"a": 4.799, "c": 10.747}, "sites": [["Ba", "2g", 0, 0.5, 0.2455], ["Pt", "1a", 0, 0, 0], ["Pt", "2g", 0, 0.5, 0.62], ["Sn", "1c", 0.5, 0.5, 0.5], ["Sn", "1d", 0, 0, 0.5], ["Sn", "2g", 0, 0.5, 0.8699], ["Ge", "1b", 0.5, 0.5, 0]], "relaxed_in": "r²SCAN", "starting_structure": "a calculated one from the Alexandria database"}, "ground_state": {"method": "r²SCAN", "program": "our DFT code", "energy_above_hull_meV_per_atom": 40, "magnetic_order": "none"}, "notes_on_the_results": {"notes": ["Within 1.5 eV of the Fermi level the density of states, per eV and atom and averaged over about 0.1 eV, is highest (0.61) at −1.05 eV. Within 1.5 eV of the Fermi level it is lowest (0.22) at the upper end of that range."]}, "run_times": {"this_property": ["Our DFT code, r²SCAN single point with density of states, 2 runs (10 atoms, 256 k-points, 1,176-point k-mesh for the density of states): 47 to 67 s each on 16 vCPUs (AMD EPYC).", "Of these, the runs added for the analysis of the shells (methods run: r²SCAN) used 18 vCPU-minutes.", "Of these, the runs added for the analysis of the Fermi level (methods run: r²SCAN) used 13 vCPU-minutes.", "A calculation may also rest on runs that weren't added for it."]}}